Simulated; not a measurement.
{"formula": "Sr4Bi3F17", "space_group": "P1", "property": "effective masses", "method": {"name": "r²SCAN without spin–orbit coupling or phonons, as the bare bands' conductivity masses, averaged over each edge's carriers at 300 K", "program": "The DFT code and BoltzTraP2 26.3.1"}, "notes": ["A carrier's mass is the harmonic mean over directions.", "The distance to the next band is the least at one k-point, among the states within 0.1 eV of the edge.", "A density-of-states mass gives the effective density of states at 300 K, and can lie under the conductivity mass where a band isn't parabolic.", "Spin–orbit coupling on its heavy atoms can change the masses markedly.", "Values are capped at 50 mₑ. A heavier mass is only rough, and the interpolation's noise can make it far too light.", "Coordinates of k are in the reciprocal axes of the conventional cell.", "The remaining notes are on the crystal's structure and ground state.", "Without spin–orbit coupling, the gap in r²SCAN of a compound of Pb, Bi or Po can be far wider than the real one, as it is in PbTe and Bi₂Te₃.", "With spin–orbit coupling a gap in r²SCAN is usually too narrow, so it needn't be nearer the real one than the gap without."], "caution": "Some of these results are doubtful; see the notes after them.", "values": {"electron_mass_mₑ": 35, "electron_masses_by_direction_mₑ": {"at 13° from a": 18, "at 20° from the normal to the ac plane": 43, "at 2° from the normal to the ab plane": "over 50"}, "electron_density_of_states_mass_mₑ": 11, "effective_density_of_conduction_states_at_300_K_per_cm3": 9.6e+20, "conduction_bottom_at": "zone-boundary point k = (0.5, 0.5, 0.5)", "distance_to_the_next_conduction_band_eV": 0.33, "hole_mass_mₑ": 6.0, "hole_masses_by_direction_mₑ": {"at 15° from [01−1]": 3.8, "at 15° from a": 6.0, "at 17° from [011]": 15}, "hole_density_of_states_mass_mₑ": 6.7, "effective_density_of_valence_states_at_300_K_per_cm3": 4.3e+20, "valence_top_at": "zone-boundary point k = (0.5, 0, 0)", "distance_to_the_next_valence_band_eV": 0.01}, "structure": {"cell": {"a": 9.132, "b": 9.16, "c": 9.196, "alpha": 73.14, "beta": 73.11, "gamma": 73.37}, "sites": [["Sr", "1a", 0, 0, 0], ["Sr", "1a", 0.037, 0.6392, 0.7886], ["Sr", "1a", 0.2024, 0.9529, 0.3564], ["Sr", "1a", 0.2507, 0.5943, 0.1528], ["Sr", "1a", 0.3541, 0.2056, 0.9459], ["Sr", "1a", 0.4025, 0.8556, 0.7461], ["Sr", "1a", 0.5619, 0.164, 0.3181], ["Sr", "1a", 0.6062, 0.8034, 0.0972], ["Bi", "1a", 0.1214, 0.2823, 0.5968], ["Bi", "1a", 0.4547, 0.518, 0.5078], ["Bi", "1a", 0.6846, 0.4419, 0.8925], ["Bi", "1a", 0.7668, 0.0756, 0.6662], ["Bi", "1a", 0.8456, 0.7456, 0.4344], ["Bi", "1a", 0.9212, 0.3533, 0.2134], ["F", "1a", 0.0178, 0.0651, 0.7002], ["F", "1a", 0.0573, 0.5637, 0.5215], ["F", "1a", 0.0555, 0.8257, 0.257], ["F", "1a", 0.0958, 0.1494, 0.1238], ["F", "1a", 0.1137, 0.2509, 0.3522], ["F", "1a", 0.1391, 0.4411, 0.0287], ["F", "1a", 0.1657, 0.7585, 0.9145], ["F", "1a", 0.2288, 0.1116, 0.7997], ["F", "1a", 0.2592, 0.4149, 0.7127], ["F", "1a", 0.2799, 0.74, 0.5923], ["F", "1a", 0.305, 0.9023, 0.0463], ["F", "1a", 0.3272, 0.0605, 0.5087], ["F", "1a", 0.3374, 0.391, 0.3921], ["F", "1a", 0.3766, 0.6961, 0.298], ["F", "1a", 0.4416, 0.0402, 0.1879], ["F", "1a", 0.4623, 0.3607, 0.075], ["F", "1a", 0.5093, 0.651, 0.9736], ["F", "1a", 0.5063, 0.5343, 0.7397], ["F", "1a", 0.5467, 0.2412, 0.5927], ["F", "1a", 0.5549, 0.9789, 0.8398], ["F", "1a", 0.6181, 0.6925, 0.4083], ["F", "1a", 0.638, 0.4297, 0.298], ["F", "1a", 0.6417, 0.9412, 0.5392], ["F", "1a", 0.6633, 0.2001, 0.8665], ["F", "1a", 0.7617, 0.9227, 0.2134], ["F", "1a", 0.7678, 0.6544, 0.7141], ["F", "1a", 0.7901, 0.2387, 0.095], ["F", "1a", 0.8118, 0.56, 0.0147], ["F", "1a", 0.843, 0.1342, 0.385], ["F", "1a", 0.8438, 0.8749, 0.894], ["F", "1a", 0.8463, 0.3306, 0.5806], ["F", "1a", 0.9505, 0.5832, 0.2598], ["F", "1a", 0.9672, 0.3544, 0.8208], ["F", "1a", 0.9643, 0.8605, 0.5606]], "relaxed_in": "r²SCAN", "starting_structure": "a guess, made by putting other elements into another crystal's structure, and relaxing or resizing it with learned potentials"}, "ground_state": {"method": "r²SCAN", "program": "dft", "energy_above_hull_meV_per_atom": 0, "magnetic_order": "none"}, "notes_on_the_results": {"notes": ["Electrons, whose edge lies at the zone-boundary point k = (0.5, 0.5, 0.5): 18.4 mₑ at 13° from a, 43.3 at 20° from the normal to the ac plane and 110 at 2° from the normal to the ab plane, with a harmonic mean of 34.8. Their density-of-states mass, with all bands and valleys, is 11.3 mₑ. At the edge's own wavevector, the next band lies 0.41 eV higher. Among the states within 0.1 eV of the edge, that vertical distance falls to about 0.33 eV.", "HSE06 puts the conduction bottom at zone-boundary point k = (0.5, 0.5, 0), so the electrons' masses may differ from these.", "The remaining notes are on the crystal's structure and ground state.", "The ground state's band edges weren't searched for again with spin–orbit coupling, so its gap with that may be too wide."], "on_the_method": {"known_error": "We have no test on bands as narrow as its electrons' and holes', whose masses depend strongly on the functional, and whose real carriers often hop as small polarons."}}, "run_times": {"this_property": ["r²SCAN single point with band energies, 5 runs (48 atoms, 3×3×3 k-mesh): from 94 s (bands at 40 k-points) to 8.7 min (bands at 320 k-points) on 16 vCPUs, summing to 25 min.", "BoltzTraP2, band interpolation and Boltzmann transport (48 atoms, 9 bands, 326 irreducible k-points): 5 s on 4 vCPUs (AMD EPYC).", "Together these used 6.8 vCPU-hours."]}}